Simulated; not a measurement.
{"formula": "Y3Cu2Ga7", "space_group": "R-3m", "property": "plasma frequency and Fermi velocity", "method": {"name": "r²SCAN", "program": "The DFT code and BoltzTraP2 26.3.1", "known_error": "In our tests on 28 metals, its plasma frequencies missed the measured ones by 13% in the median and were mostly too high, most of all in the magnets Fe and FeSn, at 1.7 and 2.6 times the measured."}, "notes": ["BoltzTraP2 interpolated the bands from 132 irreducible k-points. The sums over the Fermi surface are at 300 K, without spin–orbit coupling. The plasma frequency is Drude's, unscreened. All electrons are taken to have one mean free path λ, which isn't calculated. Correlations that make electrons heavier are left out."], "caution": "The crystal's structure or ground state is in some doubt; see the notes after the results.", "structure": {"cell": {"a": 5.416, "c": 25.092}, "sites": [["Y", "3a", 0, 0, 0], ["Y", "6c", 0, 0, 0.1418], ["Cu", "6c", 0, 0, 0.3367], ["Ga", "3b", 0, 0, 0.5], ["Ga", "18h", 0.1619, 0.8381, 0.2541]], "relaxed_in": "r²SCAN", "starting_structure": "a calculated one from the Alexandria database"}, "values": {"plasma_frequency_eV": 4.13, "rms_fermi_velocity_1e5_m_per_s": 6.37, "resistivity_times_mean_free_path_1e-16_ohm_m2": 19.7, "lowest_plasma_frequency_eV": 3.78, "highest_plasma_frequency_eV": 4.29, "resistivity_times_mean_free_path_along_best_axis_1e-16_ohm_m2": 18.3, "resistivity_times_mean_free_path_along_worst_axis_1e-16_ohm_m2": 23.1}, "ground_state": {"method": "r²SCAN", "program": "dft", "energy_above_hull_meV_per_atom": 85, "magnetic_order": "none"}, "notes_on_the_results": {"notes": ["The plasma frequency is 4.29 eV in the ab plane and 3.78 along c, with a root mean square of 4.13. On their own k-mesh, these sums have 0.28 states per eV and atom at the Fermi level.", "The resistivity times λ is 18.3 × 10⁻¹⁶ Ω m² in the ab plane and 23.1 along c, with a harmonic mean of 19.7.", "The remaining notes are on the crystal's structure and ground state.", "Another structure of this formula, one from Alexandria in space group Cmmm, lies 37 meV per atom below the crystal."]}, "run_times": {"this_property": ["r²SCAN single point with band energies (12 atoms, 242 k-points, bands at 48 k-points): 30 s on 4 vCPUs (Intel Xeon).", "r²SCAN single point with band energies, 2 runs (12 atoms, 242 k-points): 14 s (bands at 132 k-points) and 31 s (bands at 320 k-points) on 16 vCPUs (Intel Xeon).", "BoltzTraP2, band interpolation and Boltzmann transport, 2 runs (12 atoms, 5 bands): 4 s (48 irreducible k-points) and 5 s (132 irreducible k-points) on 4 vCPUs (AMD EPYC).", "Together these used 15 vCPU-minutes."]}}